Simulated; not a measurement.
{"formula": "KMgAsI6", "space_group": "P312", "property": "refractive index and optical absorption", "method": {"name": "r²SCAN+rVV10 by independent particles, moved to HSE06's gap, without excitons, local fields, phonons or spin–orbit coupling", "program": "dft", "known_error": "In our tests on 54 crystals with direct gaps over 1.2 eV, it missed the refractive index measured below the gap by 3% on average, while Abbe numbers were about a quarter too high, and absorption near the edge was often only half the measured."}, "notes": ["If p, d or f levels of I form a band edge, spin–orbit coupling mixes them, which can brighten a weak or forbidden transition, though not one that parity forbids.", "The onsets share the error of HSE06's gap. In our tests on 150 semiconductors to which it gave 1 to 4 eV, HSE06 missed the measured gap by 0.3 eV on average, and was up to about 1 eV too narrow in ionic ones.", "Coordinates of k are in the reciprocal axes of the conventional cell.", "The remaining notes are on the crystal's structure and ground state.", "The gap of a halide in r²SCAN+rVV10 is typically 25 to 35% too narrow, by our tests.", "With spin–orbit coupling a gap in r²SCAN+rVV10 is usually too narrow, so it needn't be nearer the real one than the gap without."], "caution": "Some of these results are doubtful; see the notes after them.", "structure": {"cell": {"a": 7.435, "c": 7.468}, "sites": [["K", "1a", 0, 0, 0], ["Mg", "1d", "1/3", "2/3", 0.5], ["As", "1f", "2/3", "1/3", 0.5], ["I", "6l", 0.3698, 0.003, 0.7236]], "relaxed_in": "r²SCAN+rVV10", "starting_structure": "a calculated one from the Alexandria database"}, "values": {"refractive_index_at_long_wavelengths": 2.31, "electronic_permittivity": 5.32, "refractive_index_at_589_nm": 2.53, "refractive_index_at_589_nm_by_polarisation": {"across c": 2.57, "along c": 2.45}, "birefringence_at_long_wavelengths": 0.069, "birefringence_at_589_nm": 0.112, "abbe_number": 6.8, "onset_of_direct_absorption_at_1_per_μm_eV": 3.16, "onset_above_band_gap_eV": 0.03, "onset_of_direct_absorption_at_10_per_μm_eV": 3.26, "direct_absorption_at_589_nm_per_μm": 0, "efficiency_of_an_ideal_solar_cell_0.5_μm_thick_by_direct_absorption_percent": 3.0}, "ground_state": {"method": "r²SCAN+rVV10", "program": "dft", "energy_above_hull_meV_per_atom": 41, "magnetic_order": "none"}, "notes_on_the_results": {"notes": ["Every transition is moved up by 0.50 eV, which makes the least direct gap 3.16 eV, as in HSE06. The band gap in HSE06 is 3.13 eV, and without phonons nothing is absorbed between the two.", "The transition across r²SCAN+rVV10's least direct gap, at a point near k = (0.25, 0.25, 0.27), is weak: its Kane energy 2|p|²/m is 0.72 eV, as a mean over polarisations (1.0 across c and 0.10 along c). The first transition at that point whose mean Kane energy is 1 eV or more lies 0.21 eV higher. But absorption is strong just above that gap, so the transition across the least direct gap doesn't describe the edge.", "The polarisations' onsets lie close together: their spread, from where one reaches 1 per μm to where all do, is 0.03 eV.", "Up to 10 eV, the mean ε₂, smoothed by 0.1 eV, has peaks of 12 at 3.7 eV, 11 at 4.2 eV and 7.2 at 7.6 eV.", "Sunlight (AM1.5G) offers 1.2 mA/cm² above the band gap of 3.13 eV, of which a film 500 nm thick on a mirror, with no reflection at its front, absorbs 1.2. With only the radiative loss of a perfect absorber with that gap, a film's efficiency would be 3.0%.", "Spin–orbit coupling, which is left out, narrows the least direct gap by 0.29 eV, and may move the onsets by as much."]}, "run_times": {"this_property": ["HSE06 single point with band energies (9 atoms, 3×3×3 k-mesh, bands at 6 k-points): 69 s on 16 vCPUs (Intel Xeon).", "r²SCAN+rVV10 single point with independent-particle optics (9 atoms, 4×4×4 k-mesh, 128 bands, k·p interpolation between the k-points): 90 s on 4 vCPUs (Intel Xeon).", "r²SCAN+rVV10 single point with independent-particle optics (9 atoms, 4×4×4 k-mesh, 1 k-point for the optics, 24 empty bands): 42 s on 4 vCPUs (Intel Xeon).", "Together these used 27 vCPU-minutes."]}}